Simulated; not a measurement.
{"formula": "UMoO5", "space_group": "Pcca", "property": "orbital make-up of the electronic states", "method": {"name": "r²SCAN+U (U = 1 eV on uranium and 2.7 eV on Mo), with Löwdin's projections of the states", "program": "dft", "known_error": "We haven't tested it with a U on an f shell, and without a U another choice of orbitals often changes a share by 10 to 60% of itself, and typically moves a centre by 0.1 eV, or by 0.3 for an early metal's d and 0.7 for a metal's p."}, "notes": ["The DFT code projects the states on free atoms' orbitals, made orthogonal by Löwdin's method, and our own script averages over energy, so counts and shares are approximate.", "A shell's centre is the mean energy of the middle 80% of its filled states, over all its element's atoms, and its marks are the means around their 10% and 90% points. Its count includes its share of the bonds, so a formally empty shell has one too.", "What a shell has below the lowest energy that is counted, as in the 2s bands of N, O and F, is left out, so its count can be short.", "Energies are from the valence-band top, and states are counted down to −12 eV. A shell may have gaps between its marks, so its centre is a mean and needn't be a level. Weight in a distant band can pull a mark far out, and the centre too.", "The U lowers the filled states of the shell that it acts on and raises the empty ones, so these figures depend on its size.", "In reality the 5f states of U are much changed by spin–orbit coupling and by correlation, which are left out, so their figures are only a rough guide.", "The shares of the highest filled and the lowest empty state are means over any states that are degenerate with them. Those within 0.3 eV can differ, since a flatter band nearby can outweigh that state.", "The rest of the states lies in shells that aren't named, such as most elements' outer s, or in no orbital, as between the atoms. Most metals' empty p shells aren't projected on, so their neighbours' counts and shares take in part of that weight.", "The d shell of U is wide enough to take in part of the neighbours' states, so its weight in the filled states can be too high.", "The remaining notes are on the crystal's structure and ground state.", "The ground state's moments on uranium are the spins alone, without the orbital moments that spin–orbit coupling brings. The real moments on uranium, and their order, may be quite different, or they may vanish.", "The gap in r²SCAN+U may be too narrow, but a U on Mo or W can also open a gap in a crystal that is really a metal.", "r²SCAN+U can choose the wrong magnetic order, or give one to a crystal that really has none."], "caution": "The crystal's structure or ground state is in some doubt; see the notes after the results.", "values": {"filled_shells": {"U 6d": {"electrons_per_atom": 1.5, "centre_eV": -4.49, "lower_mark_eV": -6.0, "upper_mark_eV": -3.1}, "U 5f": {"electrons_per_atom": 2.5, "centre_eV": -2.04, "lower_mark_eV": -4.2, "upper_mark_eV": -0.5}, "Mo 4d": {"electrons_per_atom": 3.5, "centre_eV": -4.7, "lower_mark_eV": -6.5, "upper_mark_eV": -0.6}, "O 2p": {"electrons_per_atom": 4.7, "centre_eV": -3.7, "lower_mark_eV": -5.9, "upper_mark_eV": -2.1}}, "shares_within_0.3_eV_of_the_valence_band_top_percent": {"Mo 4d": 51, "O 2p": 35, "U 5f": 9, "U 6d": 2, "the rest": 4}, "shares_within_0.3_eV_of_the_conduction_band_bottom_percent": {"U 5f": 80, "Mo 4d": 8, "O 2p": 8, "U 6d": 2, "the rest": 2}, "shares_of_the_highest_filled_state_percent": {"Mo 4d": 47, "O 2p": 40, "U 5f": 8, "U 6d": 1, "the rest": 4}, "shares_of_the_lowest_empty_state_percent": {"U 5f": 87, "O 2p": 5, "Mo 4d": 4, "U 6d": 2, "the rest": 2}}, "structure": {"cell": {"a": 7.376, "b": 4.138, "c": 12.831}, "sites": [["U", "4d", 0.25, 0, 0.0216], ["Mo", "4c", 0, 0.1086, 0.25], ["O", "4c", 0, 0.518, 0.25], ["O", "4d", 0.25, 0, 0.2089], ["O", "4e", 0.25, 0.5, 0.0246], ["O", "8f", 0.0418, 0.011, 0.4005]], "relaxed_in": "r²SCAN+U (U = 1 eV on uranium and 2.7 eV on Mo)", "starting_structure": "a measured one from the Crystallography Open Database"}, "ground_state": {"method": "r²SCAN+U", "program": "dft", "energy_above_hull_meV_per_atom": 0, "magnetic_order": "antiferromagnetic"}, "notes_on_the_results": {"notes": ["The remaining notes are on the crystal's structure and ground state.", "In rougher runs, whose k-points may differ, another magnetic order has nearly the lowest one's energy, and a gap in r²SCAN+U that is about 0.5 eV narrower.", "The electrons with a U may settle in several states, and this is the lowest that a search found in this cell.", "The ground state's band edges weren't searched for again with spin–orbit coupling, so its gap with that may be too wide."]}, "run_times": {"this_property": ["r²SCAN+U single point with density of states (56 atoms, 36 k-points, 280-point k-mesh for the density of states, spin-polarised): 7.0 min on 16 vCPUs (AMD EPYC)."]}}